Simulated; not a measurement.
{"formula": "GeSi", "space_group": "C2/m", "property": "spin–orbit splittings at the band edges", "method": {"name": "r²SCAN with spin–orbit coupling", "program": "dft", "known_error": "In our tests on 11 semiconductors with no atom heavier than tellurium, r²SCAN's split-off energies were typically 5% under the measured ones (in Carrier and Wei, arXiv:cond-mat/0403409), while its gaps are usually too narrow, and its spin splittings have had only one test against measurement (Sakano et al., arXiv:1205.3005)."}, "notes": ["The bands, and so the gap, were made self-consistent with spin–orbit coupling, with no atom moved.", "The crystal has an inversion, which with time reversal keeps every level twofold, so no band's spins are split.", "Coordinates of k are in the reciprocal axes of the conventional cell.", "The remaining notes are on the crystal's structure and ground state.", "The gap in r²SCAN is typically 20 to 30% too narrow, by our tests."], "caution": "The crystal's structure or ground state is in some doubt; see the notes after the results.", "values": {"r²SCAN_gap_without_the_coupling_eV": 1.11, "r²SCAN_gap_with_the_coupling_eV": 1.1, "valence_top_at": "Γ", "conduction_bottom_at": "zone-boundary point k = (1, 0, −0.5)", "valence_spin_splitting_meV": 0, "valence_spin_splitting_coefficient_α_eV_Å": 0, "conduction_spin_splitting_meV": 0, "conduction_spin_splitting_coefficient_α_eV_Å": 0}, "measured": ["Measured on Si0.5Ge0.5 (alloy, amorphous): optical gap 1.43 eV (film, hydrogenated a-Si,Ge:H, about 50 at.% Ge, magnetron sputtered, Tauc plot).", "Measured on Si0.5Ge0.5 (alloy, amorphous): optical gap 1.45 eV (film, hydrogenated a-Si,Ge:H, about 50 at.% Ge, glow discharge, Tauc plot)."], "structure": {"cell": {"a": 17.683, "b": 3.921, "c": 7.574, "beta": 90.63}, "sites": [["Ge", "4i", 0.0582, 0, 0.4116], ["Ge", "4i", 0.2753, 0, 0.7477], ["Ge", "4i", 0.3703, 0, 0.9853], ["Si", "4i", 0.0568, 0, 0.0824], ["Si", "4i", 0.3022, 0, 0.2536], ["Si", "4i", 0.368, 0, 0.521]], "relaxed_in": "r²SCAN", "starting_structure": "a calculated one from the Open Quantum Materials Database"}, "ground_state": {"method": "r²SCAN", "program": "dft", "energy_above_hull_meV_per_atom": 54, "magnetic_order": "none"}, "notes_on_the_results": {"notes": ["Without the coupling, neither edge is a threefold level that lies clear of the other bands, so no split-off energy is given.", "The remaining notes are on the crystal's structure and ground state.", "Another structure of this formula, one from the Materials Project in space group P2_1, lies 46 meV per atom below the crystal."]}, "run_times": {"this_property": ["r²SCAN+SOC single point with band energies (12 atoms, 36 k-points, with a search for the band edges over many further k-points): 11 s on 16 vCPUs (AMD EPYC)."]}}